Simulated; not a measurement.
{"step": "Co(CH3N(CH3)CH2CHN(CH3)CH3)Cl2* → CoCl2* + CH3N(CH3)CH2CHN(CH3)CH3*", "face": "CoAl(110)", "about": "Part of a network of reactions for the thermal atomic layer deposition of CoAl on itself. The slab was cut from the crystal at rev-vdW-DF2's lattice (a = 2.839 Å), and is 6.2 Å thick, with its lowest 50% of atoms held and Al and Co outermost. It's the face that NiAl and RhAl have lowest in rev-vdW-DF2, and its surface energy is 5% above that of CoAl's own lowest, (210), at the middle of the film's range of chemical potentials. In rev-vdW-DF2's tests of this slab with Cl, CO and an adatom, a finer k-mesh than the energies' moved an energy of adsorption by up to 0.02 eV (0.8%), a wider cell (where the site was the same) by 0.006 eV (0.3%), and more held layers by 0.04 eV (1.9%), where the percentages are of those energies' mean size. The clean slab has no moment in rev-vdW-DF2, but r²SCAN+rVV10 has a magnetic state that is 41 meV an atom lower, which isn't used.", "method": "Plane-wave PAW DFT in our DFT code. rev-vdW-DF2 made the structures and vibrations, from starts that learned potentials proposed, and r²SCAN+rVV10, optB88-vdW and RPBE are single points on those structures. optB88-vdW is close kin to rev-vdW-DF2, so their agreement shows little, and RPBE has no dispersion, so it binds large fragments too weakly. A star marks what is adsorbed. Each fragment is alone in its cell on a clean face, where a film that grows is crowded and rough. Energies are electronic, with no zero-point energy unless they say so. The slab is Al56Co56, with its lowest 56 atoms held, in a cell of 1.60 nm² by 25 Å, with a dipole correction. Its k-mesh is 2×2 shifted for structures and 2×2 shifted for energies, which are extrapolated from a Gaussian smearing of 0.2 eV. Each energy had a search for lower electronic states. rev-vdW-DF2's also tested for a magnet, and the other methods have spin only where it found one. Wavenumbers are with the slab held still, so by the reduced mass the stretch of a bond to one of its atoms is too low, by up to about half where that atom is much the lighter. Reactants and products are each at their lowest found, and apart, from runs that aren't among those timed here. For a metal complex that any cycle doses, a whole silane, H2, O2, O3 and N2O, that is only among the forms in which it lands from the gas. Atoms count as bonded within 1.22 times the sum of their covalent radii plus 0.1 Å, and hollows of different stacking aren't told apart.", "search": "The learned potential PET-MAD began 32 scans, and refined the lowest, which it also tried at 24 other places. Another learned potential climbed from 32 copies of the lowest tops. A second search began from a low pose of Co(CH3N(CH3)CH2CHN(CH3)CH3)Cl2* that DFT had relaxed. DFT tried 2 of the lowest paths, and a lower one may exist. Moves between sites and conformers are taken to be faster than the step. One calculator jumped between all these structures, which is the likely cause of any warning on its trajectory's energy.", "known_errors": ["Against 15 barriers of small molecules on Ru, Rh, Ir and NiAl, derived from measurements (three are those of functionals that match molecular beams, one of them RPBE), the mean absolute error was 0.41 eV (46% of the mean size) in rev-vdW-DF2, 0.50 (55%) in r²SCAN+rVV10, 0.35 (39%) in optB88-vdW and 0.16 (18%) in RPBE. On average rev-vdW-DF2 put the 7 from the gas 0.56 eV (77%) too low, the 5 splittings on the surface 0.29 eV (31%) too low and the 3 recombinations 0.28 eV (22%) too high. In rev-vdW-DF2, 29 differences between them of over 0.2 eV (0.87 on average) were 58% off, and 86% had the right sign. So rev-vdW-DF2 missed our pass mark (0.2 eV and 25%, with differences under 50% off and 85% right in sign). RPBE met it. Trends between faces are barely tested. No measured case had a halogen, a precursor or a large ligand, or was on Mo or a silicide.", "In all 26 whole reactions that were checked against tabulated enthalpies (of metal halides, carbonyls and RuO₄), all four methods put the way from the gaseous precursor to the film too far uphill, by a mean 1.6 to 1.9 eV a molecule (47% to 57% of the mean size). Their spread doesn't show this error, and how it's shared among the steps is unknown.", "A random 162 steps were searched again on PET-MAD alone, about three times as hard and from another seed. In rev-vdW-DF2 its top was over 0.1 eV lower (about 14% of a typical barrier) in 24, and that much higher in 11. Only 10 of the lower ones were converged saddles that lead to the products, and those were at most 0.5 eV lower.", "As a test of the program alone, VASP made r²SCAN+rVV10 single points on the same structures for 1099 steps of smaller fragments without spin. Its barriers differed from our DFT code's by a mean 0.004 eV (0.6% of their mean size), and by at most 0.03."], "outcome": "The top is a saddle that was converged on DFT's forces, with a negative curvature along its mode. DFT relaxations from its two sides gave the structures before and after it. Those could stop at 0.05 eV/Å, so either may be a shelf and no true minimum.", "top_above_the_reactants_eV": {"rev-vdW-DF2": 1.03, "optB88-vdW": 1.07, "RPBE": 1.35}, "reaction_energy_eV": {"rev-vdW-DF2": -0.15, "optB88-vdW": -0.07, "RPBE": 0.08, "signs": "differ, but only by RPBE's"}, "rates": {"about": "By transition-state theory, at kT/h over the highest in free energy of the top and the two sides, with no tunnelling, diffusion or count of equivalent paths. Where two fragments meet, a constant is per site, and is to be multiplied by both coverages. The adsorbate's atoms vibrate harmonically on a rigid slab, with imaginary modes and those under 50 cm⁻¹ raised to that, which understates the entropy of what is loosely bound.", "°C": [200, 300, 400], "forward": {"rev-vdW-DF2_prefactor_over_the_top_at_300_°C_per_s": "4.4e+12", "log10_rate_constant_per_s": {"rev-vdW-DF2": [2.9, 4.6, 5.9], "r²SCAN+rVV10": [1.8, 3.7, 5.1], "optB88-vdW": [2.5, 4.3, 5.6], "RPBE": [-0.5, 1.8, 3.5], "range": [3.4, 2.8, 2.4], "range_without_RPBE": [1.1, 0.9, 0.8]}}, "backward": {"rev-vdW-DF2_zero_point_change_to_the_top_eV": -0.07, "rev-vdW-DF2_prefactor_over_the_top_at_300_°C_per_s": "8.3e+12", "log10_rate_constant_per_s": {"rev-vdW-DF2": [1.1, 3.2, 4.7], "r²SCAN+rVV10": [0.2, 2.5, 4.1], "optB88-vdW": [1.5, 3.5, 5.0], "RPBE": [0.1, 2.3, 4.0], "range": [1.4, 1.2, 1.0], "range_without_RPBE": [1.3, 1.0, 0.9]}}}, "in_rev-vdW-DF2": {"apart": {"Co(CH3N(CH3)CH2CHN(CH3)CH3)Cl2*": "Co to 2 Al and 1 Co; N to 1 Co; C to 1 Co; Cl to 1 Al and 1 Co; Cl to 1 Co", "CoCl2*": "Co to 2 Al and 2 Co; Cl to 1 Co (×2)", "CH3N(CH3)CH2CHN(CH3)CH3*": "N to 1 Al (×2); C to 1 Al and 2 Co; H to 1 Co"}, "along_the_path": {"before": {"eV_against_the_top_on_the_structures_mesh": -0.48, "parting_Co1–C13_Å": 2.2, "bonded": "Co to 1 Al and 2 Co; N to 1 Al; C to 1 Co; H to 1 Co; Cl to 1 Al and 2 Co; Cl to 2 Al and 1 Co"}, "top": {"eV_against_the_top_on_the_structures_mesh": 0.0, "parting_Co1–C13_Å": 2.58, "bonded": "Co to 2 Al and 2 Co; N to 1 Al (×2); C to 1 Al and 1 Co; H to 1 Co; Cl to 1 Al and 1 Co; Cl to 1 Co"}, "after": {"eV_against_the_top_on_the_structures_mesh": -0.96, "parting_Co1–C13_Å": 3.72, "bonded": "Co to 2 Al and 2 Co; N to 1 Al (×2); C to 1 Co; Cl to 1 Al and 2 Co; Cl to 1 Co"}}, "at_the_top": {"bonds_to_the_slab_Å": {"Co1–Al(s)": [2.33, 2.36], "Co1–Co(s)": [2.53, 2.75], "N6–Al(s)": [2.19], "C11–Co(s)": [2.1], "C11–Al(s)": [2.36], "H12–Co(s)": [1.6], "N16–Al(s)": [2.46], "Cl25–Co(s)": [2.36], "Cl25–Al(s)": [2.65], "Cl26–Co(s)": [2.33]}, "own_bonds_Å": {"C2–N6": 1.48, "N6–C7": 1.48, "N6–C11": 1.51, "C11–H12": 1.21, "C11–C13": 1.55, "C13–N16": 1.49, "N16–C17": 1.48, "N16–C21": 1.48, "Co1–Cl25": 2.37, "Co1–Cl26": 2.27}, "bader_charge_e": -1.93, "bader_charges_e": {"Co1": -0.11, "C2": 0.28, "N6": -1.08, "C7": 0.29, "C11": -0.2, "C13": 0.29, "N16": -1.02, "C17": 0.29, "C21": 0.29, "Cl25": -0.59, "Cl26": -0.56}, "work_function_eV": {"clean": 5.01, "with_it": 4.03}, "d_band_centre_of_the_bonded_atoms_when_clean_eV": -0.72, "moment_of_the_cell_μB": 2.74, "largest_move_of_a_slab_atom_Å": 0.22, "wavenumbers_cm-1": "86i 58 76 78 85 105 107 133 155 159 171 179 185 188 192 196 209 248 252 259 264 277 299 331 412 434 442 467 513 539 746 799 892 932 952 971 988 1009 1021 1060 1073 1129 1146 1151 1168 1200 1219 1236 1298 1373 1385 1398 1403 1414 1418 1424 1431 1432 1439 1442 1451 1456 1586 1848 2649 2866 2888 2893 2897 2901 2964 2967 2987 2989 3007 3012 3022 3031"}}, "notes": ["Whatever has over nine atoms other than H is in a wider cell than the rest. Each energy is taken against its own cell's clean slab."], "doubts": ["Some of these results are doubtful; see the notes after them."], "notes_on_the_results": {"doubts": ["Co(CH3N(CH3)CH2CHN(CH3)CH3)Cl2* has a moment, but r²SCAN+rVV10 would make the whole slab a magnet. So that method ran without spin, and its energy includes rev-vdW-DF2's change with spin, of -0.55 eV.", "CoCl2* has a moment, but r²SCAN+rVV10 would make the whole slab a magnet. So that method ran without spin, and its energy includes rev-vdW-DF2's change with spin, of -0.02 eV.", "The top has a moment, but r²SCAN+rVV10 would make the whole slab a magnet. So that method ran without spin, and its energy includes rev-vdW-DF2's change with spin, of -0.21 eV.", "The top has a moment in RPBE that differs from rev-vdW-DF2's by over 2 μB, so that energy may include the slab's own magnetism."]}, "run_times": ["a search for a fragment's poses with the learned potential PET-MAD (138 atoms): 888 s on 16 vCPUs (AMD EPYC).", "a search for a step's saddles with the learned potential PET-MAD, 2 runs (138 atoms): 2,911 to 4,015 s each on 16 vCPUs (AMD EPYC, Intel Xeon).", "rev-vdW-DF2 search for a saddle and its ends in our DFT code, with the learned potential PET-MAD choosing the steps, 3 runs (138 atoms): 1,602 to 9,303 s each on 16 vCPUs (AMD EPYC, Intel Xeon).", "rev-vdW-DF2 relaxation of a slab in our DFT code (112 atoms): 90 s on 16 vCPUs (AMD EPYC).", "rev-vdW-DF2 single point on a slab in our DFT code, with a search for lower electronic states, 4 runs (112 to 138 atoms): 39 to 1,144 s each on 16 vCPUs (AMD EPYC).", "r²SCAN+rVV10 single point on a slab in our DFT code, with a search for lower electronic states, 2 runs (112 to 138 atoms): 229 to 671 s each on 16 vCPUs (AMD EPYC, Intel Xeon).", "optB88-vdW single point on a slab in our DFT code, with a search for lower electronic states, 2 runs (112 to 138 atoms): 59 to 1,718 s each on 16 vCPUs (AMD EPYC).", "RPBE single point on a slab in our DFT code, with a search for lower electronic states, 2 runs (112 to 138 atoms): 37 to 2,814 s each on 16 vCPUs (AMD EPYC, Intel Xeon).", "searches for saddles and their ends with a learned potential, and not DFT (138 atoms): 39 s on one shared H100.", "rev-vdW-DF2 force constants of an adsorbate by finite differences in our DFT code, 5 runs (138 atoms): 1,256 to 5,919 s each on 16 vCPUs (AMD EPYC, Intel Xeon)."]}